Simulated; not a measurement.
{"formula": "Ga2AlSb3", "space_group": "I-4m2", "property": "Mössbauer parameters", "of": {"nucleus": "121Sb"}, "method": {"name": "r²SCAN+rVV10", "program": "dft", "known_error": "In our tests its isomer shifts missed 16 measured ones by 0.5 mm/s on average, and its quadrupole couplings missed 83 measured ones of various elements, three of them Sb's, by 10% in the median."}, "notes": ["The parameters are for atoms at rest. Velocities are for the γ ray of 37.13 keV. The coupling is eQVzz, for the ground level's tabulated quadrupole moment Q of −543 mb (Stone, IAEA, INDC(NDS)-0833, 2021). A site's number counts its element's sites in the structure's order.", "The isomer shift is against InSb, from the density at the nucleus by a straight line that is fitted to the measured shifts of 16 sites. In our tests that line put InSb itself at +0.47 mm/s, and not at zero. How well it ranks similar crystals hasn't been tested.", "Spin–orbit coupling is left out, which can move the gradients at and beside Sb. In our tests it moved some heavy elements' by next to nothing, and Bi's in Bi₂Se₃ by over half.", "Where the asymmetry is near 1, the signs and Vzz's axis say little.", "The remaining notes are on the crystal's structure and ground state.", "Without spin–orbit coupling, a narrow gap in r²SCAN+rVV10 of a compound of Sb, Te, Hg or Tl can be too wide as well as too narrow.", "With spin–orbit coupling a gap in r²SCAN+rVV10 is usually too narrow, so it needn't be nearer the real one than the gap without."], "values": {"sites": {"Sb1": {"isomer_shift_mm_per_s": 0.78, "quadrupole_coupling_mm_per_s": 0.15, "Vzz_1e21_V_per_m2": -0.33, "asymmetry": 0, "Vzz_axis": "along c"}, "Sb2": {"isomer_shift_mm_per_s": 1.11, "quadrupole_coupling_mm_per_s": 2.92, "Vzz_1e21_V_per_m2": -6.67, "asymmetry": 0.88, "Vzz_axis": "at right angles to c"}}, "mean_isomer_shift_mm_per_s": 1.0}, "structure": {"cell": {"a": 4.329, "c": 18.37}, "sites": [["Ga", "4e", 0, 0, 0.3328], ["Al", "2a", 0, 0, 0], ["Sb", "2c", 0, 0.5, 0.25], ["Sb", "4f", 0, 0.5, 0.584]], "relaxed_in": "r²SCAN+rVV10", "starting_structure": "a guess, made by putting other elements into another crystal's structure, and relaxing or resizing it with learned potentials"}, "ground_state": {"method": "r²SCAN+rVV10", "program": "dft", "energy_above_hull_meV_per_atom": 3, "magnetic_order": "none"}, "notes_on_the_results": {"notes": ["By Löwdin's projections, Sb1's valence shell holds 1.41 s and 3.35 p electrons, of which the p orbital along the axis of Vzz holds 1.12 electrons, and the two across it 1.12 each on average; Sb2's valence shell holds 1.41 s and 3.50 p electrons, of which the p orbital along the axis of Vzz holds 1.20 electrons, and the two across it 1.15 each on average. These counts move charge from anions to cations, so they compare only between sites with like neighbours, and to about 0.03 electron. In our tests an imbalance of under 0.2 electron followed the gradient poorly. In a few test crystals an s electron was worth about −19 mm/s of shift, and a p electron +1."]}, "run_times": {"this_property": ["r²SCAN+rVV10 single point with electric field gradients (6 atoms, 243 k-points): 11 s on 4 vCPUs (AMD EPYC).", "r²SCAN+rVV10 single point (6 atoms, 243 k-points): 21 s on 4 vCPUs (Intel Xeon).", "Together these used 2.1 vCPU-minutes."]}}